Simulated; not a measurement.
{"formula": "Sc3NbO", "space_group": "Pm-3m", "property": "magnetic moments under pressure", "method": {"name": "r²SCAN, from cells of slightly less and more volume with the shape and atoms relaxed, at 0 K", "program": "dft", "known_error": "In our tests of r²SCAN on three strongly magnetic metals, the net moment's fall with pressure was within 12% of the measured one in two of them, but three times too small in YFe₂, and in 29 crystals whose d ln m/d ln V was 1 or more, another meta-GGA found no magnetic order in half, and typically differed by a factor of two in the rest."}, "notes": ["The remaining notes are on the crystal's structure and ground state.", "r²SCAN can give a metal moments that are too large, or that the real one lacks, and can choose the wrong order."], "values": {"log_moment_slope_with_log_volume": 4.71, "hydrostatic_bulk_modulus_GPa": 105}, "structure": {"cell": {"a": 4.429}, "sites": [["Sc", "3c", 0, 0.5, 0.5], ["Nb", "1a", 0, 0, 0], ["O", "1b", 0.5, 0.5, 0.5]], "relaxed_in": "r²SCAN", "starting_structure": "a calculated one from the Alexandria database"}, "ground_state": {"method": "r²SCAN", "program": "dft", "energy_above_hull_meV_per_atom": 127, "magnetic_order": "ferromagnetic"}, "notes_on_the_results": {"notes": ["With 2% less and more volume (steps of 0.02 in ln V), and the shape and atoms relaxed, in the same magnetic order, the pressure changes by +2.16 and −2.03 GPa, which is a bulk modulus of 105 GPa.", "The integral of the spin density's size, which is 0.23 μB per atom, changes by −10.27% when squeezed and by +8.58% when stretched, so d ln m/d ln V is 4.71. The net moment changes by −0.108 and +0.087 μB per formula unit."]}, "run_times": {"this_property": ["r²SCAN relaxation in a fixed cell, 3 runs (5 atoms, 11×11×11 k-mesh, spin-polarised, 1 step): 6 to 8 s each on 16 vCPUs (AMD EPYC), summing to 22 s."]}}